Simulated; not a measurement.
{"formula": "Sc12Co5Ga", "space_group": "Immm", "property": "electric field gradients and quadrupole couplings", "method": {"name": "r²SCAN", "program": "dft", "known_error": "In our tests on 74 crystals, none a known magnet or with a U, 83 quadrupole couplings lay typically 10% from the measured ones, but small ones can be far off, and in four salts with nearly degenerate d orbitals Fe's Mössbauer splittings were mostly 1.6 to 3 times too large."}, "notes": ["The gradients are for atoms at rest. Vzz is the tensor's principal value of largest size. A coupling is the size of eQVzz/h, for the isotope's tabulated quadrupole moment Q (Stone, IAEA, INDC(NDS)-0833, 2021). A site's number counts its element's sites in the structure's order.", "The gradients are those of the magnetic state, whose order, uneven filling of the orbitals or slight distortion can give a site a gradient or an asymmetry that the structure's symmetry forbids. Where it makes a site's atoms differ, the largest is given. An NQR line leaves out the hyperfine field of that order, which would split it.", "The remaining notes are on the crystal's structure and ground state.", "r²SCAN puts the magnetic metals Cr, Fe and Co too low in energy beside many of their compounds, so one that has been made can seem unstable, most of all where that element is among its competing phases.", "r²SCAN can give a metal moments that are too large, or that the real one lacks, and can choose the wrong order."], "caution": "Some of these results are doubtful; see the notes after them.", "values": {"sites": {"Sc1": {"Vzz_1e21_V_per_m2": 2.97, "asymmetry": 0.47, "isotope": "45Sc", "quadrupole_coupling_size_MHz": 15.8, "highest_NQR_line_MHz": 3.31}, "Sc2": {"Vzz_1e21_V_per_m2": 0.2, "asymmetry": 0.74, "isotope": "45Sc", "quadrupole_coupling_size_MHz": 1.05, "highest_NQR_line_MHz": 0.212}, "Sc3": {"Vzz_1e21_V_per_m2": -3.2, "asymmetry": 0.38, "isotope": "45Sc", "quadrupole_coupling_size_MHz": 17.0, "highest_NQR_line_MHz": 3.6}, "Co1": {"Vzz_1e21_V_per_m2": 2.7, "asymmetry": 0.66, "isotope": "59Co", "quadrupole_coupling_size_MHz": 27.4, "highest_NQR_line_MHz": 5.61}, "Co2": {"Vzz_1e21_V_per_m2": 6.0, "asymmetry": 0.21, "isotope": "59Co", "quadrupole_coupling_size_MHz": 60.9, "highest_NQR_line_MHz": 13.0}, "Co3": {"Vzz_1e21_V_per_m2": -5.99, "asymmetry": 0.72, "isotope": "59Co", "quadrupole_coupling_size_MHz": 60.9, "highest_NQR_line_MHz": 12.3}, "Ga": {"Vzz_1e21_V_per_m2": -4.39, "asymmetry": 0.85, "Vzz_axis": "along c", "isotope": "69Ga", "quadrupole_coupling_size_MHz": 18.2, "highest_NQR_line_MHz": 10.1}}}, "structure": {"cell": {"a": 8.565, "b": 8.803, "c": 9.099}, "sites": [["Sc", "8l", 0, 0.1917, 0.2329], ["Sc", "8m", 0.3053, 0, 0.3252], ["Sc", "8n", 0.2754, 0.18, 0], ["Co", "2a", 0, 0, 0], ["Co", "4g", 0, 0.3464, 0], ["Co", "4j", 0.5, 0, 0.1191], ["Ga", "2c", 0.5, 0.5, 0]], "relaxed_in": "r²SCAN", "starting_structure": "a calculated one from the Alexandria database"}, "ground_state": {"method": "r²SCAN", "program": "dft", "energy_above_hull_meV_per_atom": 20, "magnetic_order": "antiferromagnetic"}, "notes_on_the_results": {"notes": ["By Löwdin's projections, Ga's p orbital along the axis of Vzz holds 1.09 electrons, and the two across it 1.04 each on average. These counts move charge from anions to cations, so they compare only between sites with like neighbours, and to about 0.03 electron. In our tests an imbalance of under 0.2 electron followed the gradient poorly.", "At Sc1, Sc2, Sc3, Co1, Co2 and Co3, a coarser mesh of k-points may change the gradient by up to a quarter, or by 0.04 × 10²¹ V/m² where it is small.", "Where the asymmetry is near 1, Vzz's sign and axis say little."]}, "run_times": {"this_property": ["r²SCAN single point with electric field gradients, 2 runs (36 atoms, spin-polarised): 2.5 min (96 k-points) and 4.0 min (150 k-points) on 16 vCPUs (AMD EPYC).", "r²SCAN single point (36 atoms, 128 k-points, spin-polarised): 3.8 min on 16 vCPUs (AMD EPYC).", "Together these used 2.8 vCPU-hours."]}}